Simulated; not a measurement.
{"formula": "YNiRhSi2", "space_group": "I-4m2", "property": "magnetic ground state among collinear orders", "method": {"name": "r²SCAN", "program": "dft", "known_error": "On metals of V to Ni other than oxides and halides in our tests, it told rightly whether a magnet has a net moment or is an antiferromagnet in 82 of 96, made strong magnets' net moments 14% too large on average, and gave moments to 13 of 22 that have no magnetic order. Its competing phases and elements may have used any of our builds. Put on one zero, their energies agreed within 0.13 meV per atom in nine of ten, but about one magnetic run in fifty ended in another state."}, "notes": ["The moments are spins alone, and a site's is that within a sphere whose radius is about 0.4 of its atom's shortest bond.", "Plain r²SCAN's moments in the antiferromagnetic metals that we tested were about right where the measured ones are large, but 1 to 2 μB too high where those are about 2 μB or less. Plain r²SCAN also gives moments, small or large, to many metals that have no magnetic order."], "caution": "Some of these results are doubtful; see the notes after them.", "structure": {"cell": {"a": 3.967, "c": 9.887}, "sites": [["Y", "2a", 0, 0, 0], ["Ni", "2c", 0, 0.5, 0.25], ["Rh", "2d", 0, 0.5, 0.75], ["Si", "4e", 0, 0, 0.3782]], "relaxed_in": "r²SCAN", "starting_structure": "a calculated one from the Open Quantum Materials Database"}, "values": {"magnetic_order": "antiferromagnetic", "kind_of_order_is_decided_in_this_method": false, "net_moment_μB_per_formula_unit": 0.0, "site_moments_μB": {"Ni": [0.34, -0.34]}, "list_of_orders": [{"order": "spins opposed in none of the Ni–Ni pairs at 3.97 Å and all at 5.68 Å", "energy_meV_per_magnetic_atom": -5.7}, {"order": "the ground state's order (spins opposed in all of the Ni–Ni pairs at 3.97 Å and half at 5.68 Å)", "energy_meV_per_magnetic_atom": -5.4}, {"order": "parallel spins", "energy_meV_per_magnetic_atom": 0}, {"order": "no moments", "energy_meV_per_magnetic_atom": 3.1}]}, "ground_state": {"method": "r²SCAN", "program": "dft", "energy_above_hull_meV_per_atom": 39}, "notes_on_the_results": {"notes": ["By their coarse meshes of k-points, the list's energies can be several meV off.", "The magnetic order is undecided, since the lowest states are too close to rank with confidence. One of them has a net moment of 0.5 μB per formula unit, and the values are for another. Spins are opposed in all of the Ni–Ni pairs at 3.97 Å and in none at 5.61 Å. The spins form alternating (110) layers, 2.8 Å apart. DFT often gives a metal weak moments that the real one lacks, so this one's may not be real.", "This is the lowest state found from six collinear starts. The list's distances and energies, per Ni, are from rougher runs with fewer k-points, on the structure relaxed from parallel spins. With the two compared states relaxed and with the full k-points, this state lies 3.8 meV per Ni below parallel spins. The order that is lowest in the list has no final run to set against this one, so the pattern of the opposed spins is in doubt."]}}